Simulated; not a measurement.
{"title": "The residual resistivity of amorphous Ni36Al54C10", "composition, at.%": {"Ni": 35.7, "Al": 54.3, "C": 10.0}, "series": ["The residual resistivity of amorphous Ni–Al–C with Ni:Al about 2:3", "The residual resistivity of amorphous Ni–Al–C with about 10 at.% C"], "method": "The Kubo–Greenwood formula, summed by our own script on the levels and velocities of plane-wave PAW DFT in VASP 6.6.1, in r²SCAN, PBEsol and LDA, all on structures that PBEsol relaxed at 520 eV on 2×2×2 k-points. Each method has one self-consistent run on each cell, on 8 other inequivalent k-points, at 400 eV, with a Gaussian smearing of 0.1 eV and the PBE PAW datasets C, Al and Ni. These cells have no spin, since PBEsol, begun with parallel moments, had kept none over 0.15 μB by the end of its relaxation, though its iterations can lose weak ones. A periodic cell conducts perfectly by itself, so each one's conductivity, as a mean over directions, was summed with an added scattering rate η of 0.1 to 0.5 eV (a Lorentzian's half width), and fitted to 1/(ρ + aη) + cη. The result is the cells' mean ρ, and the extrapolation is our own. The atoms are at rest, so it leaves out phonons, as well as grain boundaries, surfaces, spin–orbit coupling and localisation beyond the cell.", "structures found by": "Three glasses of 140 atoms in a cube were quenched on the learned potential PET-MAD-XS, which has no spin, with every mass set to 40 u. Each random packing was held at 4200 K for 4 ps, cooled to 1260 K at a fixed volume, in 20 ps, and then further at zero pressure. The learned potential PET-MAD relaxed its atoms, and PBEsol then relaxed those and its volume. That is a far faster quench than any real one, and a deposited film may be less dense, differently ordered, partly crystalline or of several phases.", "our tests": "We haven't tested the size of the glass's cell, or the speed of its quench.", "lab check": "This method missed its lab check on glasses. r²SCAN (or PBEsol, for one with moments) was off by a factor of 1.5 on average, where our limit for passing is 1.35, against the measured resistivities of 14 amorphous alloys of transition metals with Si, Al or N. It was too low for 12 of them, and sevenfold too low for the richest in Si. It also put two of Ti with Si in the wrong order, among three pairs that differ only in composition. All were of two elements, only one had N, and none had Cu, Ru, Rh, Ir, B, C, O or two transition metals.", "doubts": ["Some of these results are doubtful; see the notes after them."], "results": {"r²SCAN": {"the residual resistivity, in µΩ·cm": 156, "the same from each cell alone, µΩ·cm": [163, 162, 142], "the same from η of 0.2 to 0.6 eV, µΩ·cm": 162, "states at the Fermi level, per eV and atom": 0.31}, "PBEsol": {"the residual resistivity, in µΩ·cm": 148, "the same from each cell alone, µΩ·cm": [152, 155, 136], "the same from η of 0.2 to 0.6 eV, µΩ·cm": 153, "states at the Fermi level, per eV and atom": 0.34}, "LDA": {"the residual resistivity, in µΩ·cm": 145, "the same from each cell alone, µΩ·cm": [150, 152, 134], "the same from η of 0.2 to 0.6 eV, µΩ·cm": 151, "states at the Fermi level, per eV and atom": 0.34}}, "the methods' range, as % of their mean": 7, "each element's rough share of the states at the Fermi level within the atoms' spheres, in r²SCAN, %": {"Ni": 79, "Al": 15, "C": 6}, "the relaxed cells, in PBEsol": {"density, g/cm³": 4.86, "shortest and typical distance from an atom of the first element to the nearest of the second, Å": {"C–C": [1.34, 2.74], "C–Ni": [1.82, 1.99], "C–Al": [1.96, 2.02], "Ni–Ni": [2.36, 2.53], "Ni–Al": [2.2, 2.36], "Al–Al": [2.51, 2.66]}}, "the first cell": {"vectors, Å": [[12.066, 0.0, 0.0], [0.0, 12.066, 0.0], [0.0, 0.0, 12.066]], "atoms, Å": [["C", 6.96, 0.6, 0.33], ["C", 8.43, 1.46, 6.63], ["C", 11.7, 0.73, 6.68], ["C", 8.87, 1.92, 9.69], ["C", 7.98, 0.2, 3.69], ["C", 10.14, 2.13, 8.92], ["C", 0.93, 10.06, 0.33], ["C", 7.74, 11.74, 11.68], ["C", 1.67, 11.69, 4.33], ["C", 2.78, 2.28, 6.08], ["C", 8.58, 9.54, 1.51], ["C", 11.07, 0.41, 12.04], ["C", 7.69, 0.46, 7.11], ["C", 3.16, 8.13, 1.38], ["Al", 1.51, 7.07, 2.08], ["Al", 8.13, 7.68, 0.58], ["Al", 8.31, 9.91, 7.47], ["Al", 8.98, 8.17, 3.02], ["Al", 5.18, 8.74, 1.62], ["Al", 1.3, 7.89, 4.61], ["Al", 7.07, 11.39, 5.42], ["Al", 8.54, 11.89, 9.8], ["Al", 5.99, 8.65, 6.49], ["Al", 5.01, 11.53, 1.54], ["Al", 0.35, 4.75, 7.51], ["Al", 4.57, 11.22, 6.48], ["Al", 3.3, 6.17, 4.27], ["Al", 5.7, 9.58, 9.0], ["Al", 5.97, 11.77, 10.64], ["Al", 10.19, 2.03, 11.21], ["Al", 0.76, 1.17, 11.31], ["Al", 4.5, 1.81, 9.24], ["Al", 1.9, 8.33, 11.83], ["Al", 0.02, 11.39, 1.45], ["Al", 1.54, 3.71, 5.24], ["Al", 11.15, 1.81, 1.64], ["Al", 0.19, 10.28, 3.99], ["Al", 10.43, 8.58, 5.27], ["Al", 0.09, 3.88, 11.78], ["Al", 11.15, 0.41, 8.61], ["Al", 5.8, 7.89, 11.23], ["Al", 10.24, 4.18, 9.14], ["Al", 3.53, 3.35, 12.04], ["Al", 5.56, 3.91, 1.51], ["Al", 7.68, 5.03, 8.12], ["Al", 3.11, 3.87, 2.93], ["Al", 1.86, 0.15, 9.13], ["Al", 7.75, 2.48, 0.61], ["Al", 10.98, 7.94, 10.51], ["Al", 10.23, 0.04, 3.51], ["Al", 5.41, 2.6, 3.75], ["Al", 7.64, 5.95, 3.87], ["Al", 11.5, 5.34, 1.92], ["Al", 10.66, 11.04, 6.44], ["Al", 11.51, 10.76, 11.03], ["Al", 0.52, 9.75, 8.8], ["Al", 5.0, 1.86, 6.32], ["Al", 1.77, 2.04, 1.55], ["Al", 1.03, 2.05, 7.37], ["Al", 10.0, 5.64, 11.52], ["Al", 7.28, 10.47, 2.89], ["Al", 8.71, 7.12, 6.78], ["Al", 9.94, 3.56, 3.39], ["Al", 5.67, 7.58, 3.95], ["Al", 3.43, 0.39, 11.56], ["Al", 3.26, 8.87, 9.67], ["Al", 7.67, 5.04, 0.51], ["Al", 1.3, 11.55, 6.27], ["Al", 3.97, 6.24, 1.52], ["Al", 11.68, 1.75, 4.95], ["Al", 4.54, 5.6, 6.73], ["Al", 5.3, 6.07, 9.31], ["Al", 3.35, 10.83, 3.75], ["Al", 10.06, 2.58, 6.91], ["Al", 10.34, 5.98, 4.37], ["Al", 11.21, 7.44, 8.01], ["Al", 3.5, 8.85, 5.71], ["Al", 7.98, 1.99, 4.69], ["Al", 11.55, 8.63, 0.94], ["Al", 8.38, 8.56, 9.94], ["Al", 1.75, 7.81, 7.4], ["Al", 1.93, 3.38, 9.66], ["Al", 6.16, 3.64, 10.56], ["Al", 9.37, 11.72, 0.89], ["Al", 2.64, 5.79, 8.64], ["Al", 2.87, 1.32, 4.25], ["Al", 2.72, 10.16, 1.27], ["Al", 7.32, 2.1, 8.42], ["Al", 2.49, 5.7, 11.23], ["Al", 6.44, 4.02, 5.74], ["Ni", 4.08, 1.77, 1.95], ["Ni", 4.09, 11.41, 9.26], ["Ni", 8.9, 1.59, 2.48], ["Ni", 1.75, 4.77, 1.28], ["Ni", 2.02, 10.63, 10.83], ["Ni", 5.41, 9.87, 4.48], ["Ni", 3.35, 8.46, 3.34], ["Ni", 11.96, 2.53, 9.59], ["Ni", 10.08, 5.24, 7.06], ["Ni", 6.66, 6.36, 5.97], ["Ni", 9.41, 6.45, 9.19], ["Ni", 8.47, 3.74, 10.69], ["Ni", 7.43, 6.19, 10.52], ["Ni", 5.17, 0.29, 4.15], ["Ni", 10.34, 10.01, 2.4], ["Ni", 5.2, 5.52, 11.71], ["Ni", 11.29, 4.01, 5.4], ["Ni", 6.43, 11.81, 8.21], ["Ni", 2.2, 5.76, 6.26], ["Ni", 7.8, 8.56, 5.07], ["Ni", 6.65, 0.95, 2.22], ["Ni", 7.51, 3.71, 2.91], ["Ni", 5.45, 1.67, 12.01], ["Ni", 0.64, 0.72, 3.18], ["Ni", 4.2, 7.74, 7.8], ["Ni", 10.16, 10.25, 9.09], ["Ni", 9.82, 3.67, 0.95], ["Ni", 11.91, 6.69, 5.95], ["Ni", 9.53, 9.49, 11.84], ["Ni", 3.12, 3.53, 7.57], ["Ni", 0.28, 6.51, 12.01], ["Ni", 6.9, 7.58, 8.37], ["Ni", 0.43, 3.31, 3.12], ["Ni", 8.72, 4.4, 5.31], ["Ni", 6.97, 9.94, 0.36], ["Ni", 9.19, 5.95, 2.09], ["Ni", 3.16, 0.84, 7.35], ["Ni", 2.64, 10.15, 7.63], ["Ni", 0.32, 9.31, 6.37], ["Ni", 11.44, 7.72, 3.16], ["Ni", 9.13, 10.47, 4.69], ["Ni", 1.24, 7.48, 9.75], ["Ni", 5.33, 5.11, 3.69], ["Ni", 5.62, 3.67, 8.04], ["Ni", 6.33, 6.5, 1.79], ["Ni", 3.99, 4.22, 9.86], ["Ni", 0.12, 5.33, 9.83], ["Ni", 4.54, 10.02, 11.53], ["Ni", 3.89, 3.83, 5.25], ["Ni", 0.89, 5.6, 3.87]]}, "notes_on_the_results": {"doubts": ["Up to 7 of a cell's light atoms ended within 1.6 Å of another, and so are bonded to each other.", "A relaxation stopped early, with forces of up to 0.13 eV/Å and pressures of up to 0.2 GPa."]}, "run_times": ["melting and quenching, on the learned potential PET-MAD-XS, 3 runs (140 atoms): 1,039 to 1,734 s each on 4 vCPUs (AMD EPYC).", "relaxations with the learned potential PET-MAD, and not DFT, 3 runs (140 atoms): 22 to 106 s each on 4 vCPUs (AMD EPYC).", "PBEsol test for moments, in VASP, 3 runs (140 atoms): 346 to 610 s each on 32 vCPUs (AMD EPYC).", "PBEsol relaxation, in VASP, 9 runs (140 atoms): 1,052 to 2,154 s each on 32 vCPUs (AMD EPYC, Intel Xeon).", "r²SCAN single point with optical matrix elements, in VASP, 3 runs (140 atoms): 843 to 1,376 s each on 32 vCPUs (AMD EPYC).", "PBEsol single point with optical matrix elements, in VASP, 3 runs (140 atoms): 545 to 893 s each on 32 vCPUs (AMD EPYC, Intel Xeon).", "LDA single point with optical matrix elements, in VASP, 3 runs (140 atoms): 443 to 952 s each on 32 vCPUs (AMD EPYC)."]}